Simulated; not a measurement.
{"formula": "CaMg2As2", "space_group": "P-3m1", "property": "pair of antisites", "of": {"defect": "two of As, Ca and Mg on each other's sites", "charge": 0}, "method": {"name": "r²SCAN supercell, relaxed in a fixed cell", "program": "dft", "known_error": "It wasn't checked against measurement; in our tests larger cells changed it by up to 0.52 eV, and may change it by more where the two atoms aren't neighbours or leave their sites."}, "notes": ["Only the neutral defect was calculated, though in a crystal with a gap a charged one may cost less.", "The remaining notes are on the crystal's structure and ground state.", "The gap in r²SCAN is typically 20 to 30% too narrow, by our tests."], "values": {"energy_to_exchange_two_nearby_atoms_eV": null}, "structure": {"cell": {"a": 4.347, "c": 7.117}, "sites": [["Ca", "1a", 0, 0, 0], ["Mg", "2d", "1/3", "2/3", 0.3662], ["As", "2d", "1/3", "2/3", 0.7492]], "relaxed_in": "r²SCAN", "starting_structure": "a measured one from the Crystallography Open Database"}, "ground_state": {"method": "r²SCAN", "program": "dft", "energy_above_hull_meV_per_atom": 0, "magnetic_order": "none"}, "notes_on_the_results": {"notes": ["Its energy isn't settled. A pair that lies 5.13 eV above the cheapest fails a check. The supercell's run with both atoms back on their own sites didn't finish, so it isn't known how much the crystal itself gains by distorting. One Mg lies 6.7 Å away, about as far as the supercell reaches, yet its bond to one Mg, which is 4.4 Å from the defect, goes from 3.15 to 4.32 Å. So the distortion may be that of the defect and its copies together, and a lone one's may differ. In a supercell of 60 atoms that repeats every 11.2 Å, the calculation gave 1.77 eV for the exchange of Ca–Mg (3.62 Å). A lone swap's energy in this crystal may be very different, so nothing here counts as a value. A learned potential (PET-OMat) gave DFT its first guess. As–Ca (3.08 Å) doesn't count, since on relaxing one of the two atoms goes back to its own site."]}, "run_times": {"this_property": ["The learned potential PET-OMat, relaxations of a supercell with an antisite pair, 2 runs (60 atoms): 58 s (4 defect positions) and 77 s (2 defect positions) on 16 vCPUs.", "r²SCAN relaxation in a fixed cell, 3 runs (60 atoms, 4 k-points): from 24 s (4 steps) to 2.4 min (28 steps) on 16 vCPUs, summing to 3.3 min.", "r²SCAN relaxation in a fixed cell, 2 runs (60 atoms, 4 k-points): 2.2 min (9 steps) and 7.5 min (28 steps) on 4 vCPUs.", "r²SCAN relaxation in a fixed cell (60 atoms, 4 k-points, 8 steps): 5 s on one H100 GPU.", "r²SCAN single point, 13 runs: from 5 s (5 atoms, 324 k-points) to 11 min (60 atoms, 4 k-points, spin-polarised) on 4 vCPUs, summing to 40 min.", "r²SCAN single point (60 atoms, 3×3×3 k-mesh): 5 s on one H100 GPU.", "r²SCAN relaxation in a fixed cell, stopped by an error, 3 runs (60 atoms, 4 k-points, 1 step): 5.2 to 13 min each on 16 vCPUs (AMD EPYC), summing to 25 min.", "Together these used 12 vCPU-hours and 10 s of an H100.", "Its runs, timed or not, include those on the perfect crystal."]}}